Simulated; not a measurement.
{"formula": "LaYZn2Ge2", "space_group": "P6_3/mmc", "property": "optical response and colour of a metal", "method": {"name": "r²SCAN", "program": "dft", "known_error": "In our tests on 21 metals, its reflectance near 633 nm missed the measured one by 4 percentage points in the median, but by 19 to 28 in copper, TiN and AuAl₂, and in an earlier test by 38 in VN."}, "notes": ["The spectrum is that of independent particles, without local fields or spin–orbit coupling. The free electrons' damping isn't calculated, but taken as 0.1 eV. The transitions between bands are smeared by 0.1 eV, and their lifetimes, which would smooth peaks and dips, are left out.", "A reflectance is a flat surface's at normal incidence, and the colour is that of its mirror reflection in daylight. They and ε are means over polarisations. The film is free-standing and has that mean ε, and the sunlight is AM1.5G. The sphere is far smaller than the wavelength, and a value for a range is a mean over photon energy. The dip is the lowest clear local minimum from 390 to 750 nm, and its place is only rough.", "r²SCAN misplaces the f levels of La, so the transitions from or to them are unreliable.", "The lowest plasmon is taken as the first energy at which ε₁ rises through zero with an ε₂ under 2, or under 5 if that zero is sharp. The strongest peak of energy loss can lie far higher. Over 8 eV ε₁ often grazes zero, so the plasmon can be many eV wide, and another zero could have counted. Its energy hasn't been tested against measurement."], "caution": "The crystal's structure or ground state is in some doubt; see the notes after the results.", "structure": {"cell": {"a": 4.233, "c": 16.752}, "sites": [["La", "2b", 0, 0, 0.25], ["Y", "2a", 0, 0, 0], ["Zn", "4f", "1/3", "2/3", 0.132], ["Ge", "4f", "1/3", "2/3", 0.6112]], "relaxed_in": "r²SCAN", "starting_structure": "a calculated one from the Open Quantum Materials Database"}, "values": {"unscreened_plasma_energy_of_free_electrons_eV": 2.33, "least_unscreened_plasma_energy_over_polarisations_eV": 1.91, "polarisation_of_plasmon_and_onset": "across c", "lowest_plasmon_eV": 14.21, "interband_onset_eV": 0.46, "reflectance_percent": {"450 nm": 45, "550 nm": 51, "633 nm": 55, "650 nm": 55}, "permittivity_at_633_nm": {"ε1": 3.1, "ε2": 25}, "dip_in_reflectance": {"wavelength_nm": 490, "reflectance_percent": 42}, "interband_ε2": {"0.5 eV": 13, "0.75 eV": 44, "1 eV": 13, "1.25 eV": 11, "1.5 eV": 20, "2 eV": 24, "3 eV": 15, "5 eV": 9.8}, "colour_CIELAB": {"L*": 76, "a*": 4, "b*": 7, "C*": 8}, "sunlight_absorbed_by_an_opaque_piece_percent": 50, "daylight_through_a_10_nm_film_percent": 26, "width_of_hyperbolic_range_eV": 0.05, "absorption_of_a_small_sphere_in_water_um2_per_um3": {"400 to 700 nm": 14, "700 to 1350 nm": 4.0}, "mean_interband_ε2_from_800_to_2500_nm": 21}, "ground_state": {"method": "r²SCAN", "program": "dft", "energy_above_hull_meV_per_atom": 33, "magnetic_order": "none"}, "notes_on_the_results": {"notes": ["The free electrons' plasma energy is 2.33 eV (2.5 across c and 1.9 along c). The plasmon is given for light polarised across c, where the crystal conducts best. That polarisation's ε₁ first rises through zero at 0.41 eV, but with an ε₂ of 9.1 that is too damped to count as a plasmon. The lowest zero that is sharp, or has little loss, is the plasmon at 14.21 eV.", "Up to 8 eV, the mean ε₂ of the transitions between bands has local peaks of 47 at 0.7 eV and 29 at 1.8 eV. For light polarised across c, the ε₂ of the transitions between bands first reaches 1 at 0.46 eV. A clear window, in which it stays under 1 just above the plasmon, is looked for only where the plasmon lies under 5 eV.", "The absorption of a small sphere of it in water has no strong, clear peak between 0.5 and 5 eV, but rises to 52 μm² per μm³ by 5 eV. The sphere's plasmon needs ε₁ near −3.5 and a small ε₂.", "From 0.3 eV, the lowest energy that is looked at, to 0.35 eV the crystal is hyperbolic: ε₁ is negative for one polarisation and positive for another, and in both larger in size than ε₂. The loss matters least at 0.31 eV, where ε is −28 + 20i across c and 17 + 12i along c. Its upper end is set by the negative ε₁, and just beyond it ε is −12 + 13i across c.", "The remaining notes are on the crystal's structure and ground state.", "The crystal lies 33 meV per atom above another structure of this formula, one from OQMD in space group P6_3/mmc too but with its atoms arranged differently."]}, "run_times": {"this_property": ["r²SCAN single point with independent-particle optics (12 atoms, 300 k-points, 184 bands, k·p interpolation between the k-points): 2.1 min on 4 vCPUs (AMD EPYC)."]}}